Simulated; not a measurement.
{"formula": "CsSn", "space_group": "I4_1/acd", "property": "refractive index and optical absorption", "method": {"name": "r²SCAN by independent particles, moved to HSE06's gap, without excitons, local fields, phonons or spin–orbit coupling", "program": "dft", "known_error": "In our tests on 54 crystals with direct gaps over 1.2 eV, it missed the refractive index measured below the gap by 3% on average, while Abbe numbers were about a quarter too high, and absorption near the edge was often only half the measured."}, "notes": ["The onsets share the error of HSE06's gap. In our tests on 150 semiconductors to which it gave 1 to 4 eV, HSE06 missed the measured gap by 0.3 eV on average, and was up to about 1 eV too narrow in ionic ones."], "structure": {"origin_choice": 2, "cell": {"a": 12.257, "c": 20.059}, "sites": [["Cs", "16e", 0.1425, 0, 0.25], ["Cs", "16f", 0.1197, 0.3697, 0.125], ["Sn", "32g", 0.0623, 0.1466, 0.427]], "relaxed_in": "r²SCAN", "starting_structure": "a measured one from the Crystallography Open Database"}, "values": {"refractive_index_at_long_wavelengths": 2.99, "electronic_permittivity": 8.94, "refractive_index_at_589_nm": 3.92, "refractive_index_at_589_nm_by_polarisation": {"across c": 3.94, "along c": 3.88}, "birefringence_at_long_wavelengths": 0.007, "birefringence_at_589_nm": 0.063, "abbe_number": null, "onset_of_direct_absorption_at_1_per_μm_eV": 1.3, "onset_above_band_gap_eV": 0.16, "onset_of_direct_absorption_at_10_per_μm_eV": 1.73, "direct_absorption_at_589_nm_per_μm": 25, "efficiency_of_an_ideal_solar_cell_0.5_μm_thick_by_direct_absorption_percent": 29.1}, "ground_state": {"method": "r²SCAN", "program": "dft", "energy_above_hull_meV_per_atom": 0, "magnetic_order": "none"}, "notes_on_the_results": {"notes": ["Every transition is moved up by 0.18 eV, which makes the least direct gap 1.14 eV, as in HSE06. That is also its band gap.", "The transition across r²SCAN's least direct gap, at Γ, is weak: its Kane energy 2|p|²/m is 0.87 eV, as a mean over polarisations (0.00 across c and 2.6 along c). The first transition at that point whose mean Kane energy is 1 eV or more lies 0.51 eV higher.", "Some polarisation reaches 1 per μm at 1.16 eV, and at 1.45 eV all of them do, a spread of 0.29 eV. By axis, it is first reached at 1.45 eV across c and 1.16 eV along c.", "Up to 8 eV, the mean ε₂, smoothed by 0.1 eV, has a peak of 15 at 2.5 eV.", "Light of 589 nm lies above the direct gap, so the index there is the real part of a complex one, which we haven't tested and which can change fast with the wavelength. The mean index doesn't rise from 656 nm to 486, where it is 3.93 and 3.37, so it has no Abbe number.", "Sunlight (AM1.5G) offers 42.8 mA/cm² above the band gap of 1.14 eV, of which a film 500 nm thick on a mirror, with no reflection at its front, absorbs 37.4. With only the radiative loss of a perfect absorber with that gap, a film's efficiency would be 29.1%.", "The remaining notes are on the crystal's structure and ground state.", "At its size, the gap in r²SCAN is typically 20 to 40% too narrow, by our tests, and can be under half the real one."]}, "run_times": {"this_property": ["HSE06 single point with band energies (32 atoms, 4 k-points, bands at 3 k-points): 51 s on 32 vCPUs (Intel Xeon).", "r²SCAN single point with independent-particle optics (32 atoms, 3×3×3 k-mesh, 428 bands, k·p interpolation between the k-points): 1.9 min on 16 vCPUs (Intel Xeon).", "r²SCAN single point with independent-particle optics (32 atoms, 3×3×3 k-mesh, 1 k-point for the optics, 60 empty bands): 22 s on 16 vCPUs (AMD EPYC).", "Together these used 64 vCPU-minutes."]}}